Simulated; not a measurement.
{"formula": "Hf2ZrRu", "space_group": "P4/mmm", "property": "electric field gradients and quadrupole couplings", "method": {"name": "r²SCAN", "program": "dft", "known_error": "In our tests on 74 crystals, 83 quadrupole couplings of various elements lay typically 10% from the measured ones, and within 25% four times in five, though small ones can be far off."}, "notes": ["The gradients are for atoms at rest. Vzz is the tensor's principal value of largest size. A coupling is the size of eQVzz/h, for the isotope's tabulated quadrupole moment Q (Stone, IAEA, INDC(NDS)-0833, 2021).", "Spin–orbit coupling is left out, which can move the gradients at and beside Hf. In our tests it moved some heavy elements' by next to nothing, and Bi's in Bi₂Se₃ by over half."], "caution": "Some of these results are doubtful; see the notes after them.", "structure": {"cell": {"a": 3.249, "c": 7.457}, "sites": [["Hf", "2g", 0, 0, 0.2858], ["Zr", "1c", 0.5, 0.5, 0], ["Ru", "1d", 0.5, 0.5, 0.5]], "relaxed_in": "r²SCAN", "starting_structure": "a calculated one from the Alexandria database"}, "values": {"sites": {"Hf": {"Vzz_1e21_V_per_m2": 3.33, "asymmetry": 0.0, "Vzz_axis": "along c", "isotope": "177Hf", "quadrupole_coupling_size_MHz": 271, "highest_NQR_line_MHz": 58.1}, "Zr": {"Vzz_1e21_V_per_m2": 2.36, "asymmetry": 0.0, "isotope": "91Zr", "quadrupole_coupling_size_MHz": 10.0, "highest_NQR_line_MHz": 3.01}, "Ru": {"Vzz_1e21_V_per_m2": -0.97, "asymmetry": 0.0, "isotope": "101Ru", "quadrupole_coupling_size_MHz": 10.8, "highest_NQR_line_MHz": 3.24}}}, "ground_state": {"method": "r²SCAN", "program": "dft", "energy_above_hull_meV_per_atom": 65, "magnetic_order": "none"}, "notes_on_the_results": {"notes": ["At Zr and Ru, a coarser mesh of k-points may change the gradient by up to a quarter, or by 0.04 × 10²¹ V/m² where it is small."]}, "run_times": {"this_property": ["r²SCAN single point with electric field gradients (4 atoms, 12,500 k-points): 21 s on 16 vCPUs (AMD EPYC).", "r²SCAN single point with electric field gradients (4 atoms, 5,054 k-points): 43 s on 4 vCPUs (Intel Xeon).", "Together these used 8.5 vCPU-minutes."]}}